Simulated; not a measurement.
{"formula": "PuAlSiH", "space_group": "P-6m2", "property": "relaxed structure and formation energy", "method": {"name": "r²SCAN", "program": "dft", "known_error": "On compounds of Pa to Cm in our tests, with or without rVV10, it missed over 50 measured formation enthalpies by 0.07 to 0.08 eV per atom and 147 volumes by 2.2% on average."}, "notes": ["A learned potential took the relaxation's first steps, and DFT finished it. No distortion of lower symmetry was looked for, except any that an order of spins or orbitals brings, so the crystal may be unstable against one.", "The values with spin–orbit coupling rest on a further run, with no atom moved and the spins started along c. All the others leave it out. With Pa to Cm we haven't tested the coupling's effect on the formation energy against measurement, and it can differ much between functionals and between programs.", "The hull is built from a list of measured and predicted phases of these elements, in the same method. Most of those were relaxed by a learned potential and then loosely by DFT, which in a few left the potential's cell as it was.", "In our tests the cohesive energies of Th to Cm missed by up to 1 eV per atom.", "The density takes Pu's mass number as 244.", "The formation energy leaves out zero-point energy, which matters with so much hydrogen.", "Our list of phases has no other structure of this formula, so none was compared.", "A partly filled 5f shell has several states in r²SCAN, and a calculation can end in one that is up to 0.1 eV per atom above the lowest, with another gap and another ranking of the magnetic orders. In our tests, r²SCAN's volumes for metals with moments on plutonium ran from 6% too small to 10% too large.", "The moments on plutonium are the spins alone, without the orbital moment, which opposes the spin and is usually as large or larger. The real moments on plutonium, and their order, may be quite different, and in many such metals they vanish. With five 5f electrons plutonium's real moment is about 1 μB at most, and with six it is zero, so a larger spin here doesn't mean a larger real moment.", "Plutonium has no stable isotope, so this crystal is radioactive.", "r²SCAN can give a metal moments that are too large, or that the real one lacks, and can choose the wrong order."], "caution": "Some of these results are doubtful; see the notes after them.", "structure": {"cell": {"a": 4.173, "c": 4.154}, "sites": [["Pu", "1a", 0, 0, 0], ["Al", "1d", "1/3", "2/3", 0.5], ["Si", "1f", "2/3", "1/3", 0.5], ["H", "1c", "1/3", "2/3", 0]], "relaxed_in": "r²SCAN", "before_relaxation": {"source": "a calculated one, made by putting other elements into a structure from the Materials Project or the Crystallography Open Database and relaxing it with the learned potential PET-OMat", "space_group": "P-6m2", "cell": {"a": 4.194, "c": 4.002}, "sites": [["Pu", "1a", 0, 0, 0], ["Al", "1d", "1/3", "2/3", 0.5], ["Si", "1f", "2/3", "1/3", 0.5], ["H", "1c", "1/3", "2/3", 0]]}}, "values": {"formation_energy_eV_per_atom": -0.515, "energy_above_hull_meV_per_atom": 1, "cohesive_energy_eV_per_atom": 3.97, "band_gap_eV": 0.0, "states_at_fermi_level_per_eV_per_atom": 0.07, "unenhanced_sommerfeld_coefficient_mJ_per_K2_per_mol_of_atoms": 0.17, "density_g_per_cm3": 7.96, "volume_Å3_per_atom": 15.66, "magnetic_order": "antiferromagnetic", "kind_of_order_is_decided_in_this_method": true, "net_moment_μB_per_formula_unit": 0.0, "formation_energy_with_spin_orbit_eV_per_atom": -0.496, "band_gap_with_spin_orbit_eV": 0.0, "states_at_fermi_level_with_spin_orbit_per_eV_per_atom": 0.15, "dimensions_of_bonding": 3, "is_polar": false, "nearest_neighbours_Å": {"Al–H": 2.08, "Al–Si": 2.41, "Pu–H": 2.41}, "neighbours": {"Pu": "3 H at 2.41 Å, 6 Al at 3.18 Å and 6 Si at 3.18 Å", "Al": "2 H at 2.08 Å (180° apart) and 3 Si at 2.41 Å", "Si": "3 Al at 2.41 Å and 6 Pu at 3.18 Å", "H": "2 Al at 2.08 Å (180° apart) and 3 Pu at 2.41 Å [HAl₂Pu₃ trigonal bipyramid]"}, "lowest_mixture_of_other_formulas": [{"formula": "PuSiH", "space_group": "Cmcm", "share_of_atoms": 0.75, "formation_energy_eV_per_atom": -0.689, "structure_is_from": "Alexandria"}, {"formula": "Al", "share_of_atoms": 0.25}], "energy_above_that_mixture_meV_per_atom": 1}, "notes_on_the_results": {"notes": ["The states at the Fermi level are averaged over about 0.1 eV. Its bands overlap so little that this average may be what gives it most of them, so they and the Sommerfeld coefficient are only rough.", "Through its 3 H, Pu shares corners with 6 Pu (Pu–H–Pu 120°). That count leaves out Al and Si.", "The formation energy is relative to distorted δ-Pu (not its usual form, antiferromagnetic in r²SCAN, unlike the real metal), fcc Al, diamond Si and H₂ molecules.", "The relaxed crystal is itself among the listed phases, one from Alexandria.", "In its magnetic order, a distortion shifts atoms by up to 0.01 Å, which is averaged out in the structure that is given.", "It has no gap, as the valence and conduction bands overlap, by at least 0.08 eV. DFT can miss strong correlation in the 5f bands of plutonium, so the real states at the Fermi level may be quite different.", "With spin–orbit coupling it has no gap, as the valence and conduction bands overlap by at least 0.09 eV. Without it there is none, as they overlap by at least 0.08 eV. The two overlaps come from different k-points, so a change in them needn't all be the coupling's.", "Its bands, in r²SCAN, touch or overlap only slightly, and that functional can close a real gap."]}, "run_times": {"relaxation_and_ground_state": ["r²SCAN single point, 9 runs (spin-polarised): from 5 s (4 atoms, 6×6×6 k-mesh) to 64 s (8 atoms, 500 k-points, light settings) on 4 vCPUs (AMD EPYC), summing to 3.6 min.", "r²SCAN single point, 6 runs (spin-polarised): from 32 s (8 atoms, 2,176 k-points) to 3.1 min (16 atoms, 360 k-points, light settings) on 16 vCPUs, summing to 8.2 min.", "r²SCAN relaxation (4 atoms, 810 k-points, spin-polarised, 6 steps): 31 s on 4 vCPUs (AMD EPYC).", "r²SCAN relaxation, 4 runs (spin-polarised): from 28 s (8 atoms, 300 k-points, 6 steps) to 75 s (4 atoms, 4,352 k-points, 5 steps) on 16 vCPUs, summing to 3.6 min.", "r²SCAN single point with band energies, 3 runs (8 atoms, 2,176 k-points, spin-polarised): from 39 s (bands at 284 k-points) to 2.8 min (bands at 922 k-points) on 16 vCPUs, summing to 4.5 min.", "r²SCAN single point with density of states (8 atoms, 144 k-points, 1,152-point k-mesh for the density of states, spin-polarised): 9 s on 16 vCPUs (AMD EPYC).", "r²SCAN+SOC single point with density of states (8 atoms, 144 k-points, 1,152-point k-mesh for the density of states): 84 s on 16 vCPUs (Intel Xeon).", "r²SCAN+SOC single point with band energies (8 atoms, 144 k-points, bands at 13 k-points): 25 s on 16 vCPUs (AMD EPYC).", "Together these used 5.2 vCPU-hours."]}}